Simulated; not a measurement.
{"formula": "Rb2RhF8", "space_group": "C2/m", "property": "effective masses", "method": {"name": "r²SCAN without spin–orbit coupling or phonons, as the bare bands' conductivity masses, averaged over each edge's carriers at 300 K", "program": "The DFT code and BoltzTraP2 26.3.1"}, "notes": ["A carrier's mass is the harmonic mean over directions.", "The distance to the next band is the least at one k-point, among the states within 0.1 eV of the edge.", "The masses are averaged over magnetic domains.", "A density-of-states mass is that of one band with both spins which would hold as many carriers.", "The moments are held in their order, which a real crystal may have lost at 300 K. Another order, even of nearly the same energy, can halve or double a heavy mass.", "Values are capped at 50 mₑ. A heavier mass is only rough, and the interpolation's noise can make it far too light.", "The remaining notes are on the crystal's structure and ground state.", "r²SCAN can choose the wrong magnetic order, or give one to a crystal that really has none."], "caution": "Some of these results are doubtful; see the notes after them.", "values": {"electron_mass_mₑ": "over 50", "electron_masses_by_direction_mₑ": {"at 11° from the normal to the bc plane": "over 50", "along b": "over 50", "at 11° from c": "over 50"}, "electron_density_of_states_mass_mₑ": 39, "effective_density_of_conduction_states_at_300_K_per_cm3": 6e+21, "distance_to_the_next_conduction_band_of_its_spin_eV": 0.0, "distance_to_the_conduction_bottom_of_the_other_spin_eV": 0.0, "hole_mass_mₑ": "over 50", "hole_masses_by_direction_mₑ": {"at 29° from [101]": "over 50", "along b": "over 50", "at 16° from [10−1]": "over 50"}, "hole_density_of_states_mass_mₑ": 22, "effective_density_of_valence_states_at_300_K_per_cm3": 2.5e+21, "distance_to_the_next_valence_band_of_its_spin_eV": 0.2, "distance_to_the_valence_top_of_the_other_spin_eV": 0.01}, "structure": {"cell": {"a": 11.535, "b": 8.257, "c": 5.07, "beta": 114.02}, "sites": [["Rb", "4i", 0.3282, 0, 0.6998], ["Rh", "2a", 0, 0, 0], ["F", "4i", 0.094, 0, 0.7831], ["F", "4i", 0.4329, 0, 0.3017], ["F", "8j", 0.1092, 0.1599, 0.2394]], "relaxed_in": "r²SCAN", "starting_structure": "a calculated one from the Alexandria database"}, "ground_state": {"method": "r²SCAN", "program": "dft", "energy_above_hull_meV_per_atom": 40, "magnetic_order": "ferrimagnetic", "kind_of_order_is_decided_in_this_method": false}, "notes_on_the_results": {"notes": ["Electrons: 500 mₑ at 11° from the normal to the bc plane, 790 along b and 2500 at 11° from c, with a harmonic mean of 810. Their density-of-states mass, that of one band with both spins which would hold as many carriers as all their valleys do, is 38.7 mₑ. At the edge's own wavevector, the next band of its spin lies 0.01 eV higher. Among the states within 0.1 eV of the edge, that vertical distance falls to zero. The other spin's edge lies at about the same level.", "Holes: 150 mₑ at 29° from [101], 250 along b and 2300 at 16° from [10−1], with a harmonic mean of 270. Their density-of-states mass, that of one band with both spins which would hold as many carriers as all their valleys do, is 21.5 mₑ. At the edge's own wavevector, the next band of its spin lies 0.23 eV lower. Among the states within 0.1 eV of the edge, that vertical distance falls to about 0.20 eV. The other spin's edge lies about 0.01 eV lower.", "The gap of these bands, 0.48 eV, is well under HSE06's, 2.12, so their edges may be other states than the real ones, or have other shapes.", "The magnetic cell is twice as large as the crystal's primitive cell. That folds the bands, so the next band can be the same one, brought from another wavevector.", "The interpolation failed our checks on a uniform k-mesh of 120 points, so these masses are from one of 330, with any finer points near the band edges.", "A check of the slopes at some points suggests that the interpolation makes the electrons about 10% too heavy.", "The remaining notes are on the crystal's structure and ground state.", "The magnetic order is undecided, since the lowest states are too close to rank with confidence.", "Without a U, the gap in r²SCAN of a compound with moments on an open d shell can be several times too narrow.", "The ground state leaves out spin–orbit coupling, which is strong on Rh, and can change or remove the moments, and with them the order and any gap."], "on_the_method": {"known_error": "We have no test on magnets or on bands as narrow as its electrons' and holes', whose masses depend strongly on the functional, and whose real carriers often hop as small polarons."}}, "run_times": {"this_property": ["r²SCAN single point with band energies, 6 runs (22 atoms, 96 k-points, spin-polarised): from 65 s (bands at 62 k-points) to 3.9 min (bands at 320 k-points) on 16 vCPUs (Intel Xeon), summing to 13 min.", "r²SCAN single point with band energies, 2 runs (22 atoms, 96 k-points, bands at 36 k-points, spin-polarised): 3.1 to 5.0 min each on 4 vCPUs (Intel Xeon).", "BoltzTraP2, band interpolation and Boltzmann transport, 2 runs (22 atoms, 11 bands): 6 s (62 irreducible k-points) and 6 s (166 irreducible k-points) on 4 vCPUs (AMD EPYC).", "Together these used 4.1 vCPU-hours."]}}